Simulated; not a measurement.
{"formula": "RbGe2N3", "space_group": "Cmc2_1", "property": "band gap", "method": {"name": "HSE06, without phonons or spin–orbit coupling, but for the values that name the coupling", "program": "dft", "known_error": "In our tests on 150 semiconductors to which it gave 1 to 4 eV, HSE06 missed the measured gap by 0.3 eV on average, and was up to about 1 eV too narrow in ionic ones."}, "notes": ["The remaining notes are on the crystal's structure and ground state.", "One of its competing phases is an azide, and r²SCAN makes azides too stable beside N₂. So an azide can seem stable though the real one would release energy by giving off N₂."], "structure": {"cell": {"a": 10.056, "b": 6.013, "c": 5.324}, "sites": [["Rb", "4a", 0, 0.1508, 0], ["Ge", "8b", 0.1745, 0.3606, 0.4897], ["N", "4a", 0, 0.3215, 0.509], ["N", "8b", 0.2415, 0.3833, 0.1575]], "relaxed_in": "r²SCAN", "starting_structure": "a calculated one from the Alexandria database"}, "values": {"band_gap_eV": 2.75, "gap_type": "direct", "valence_top_at": "Γ", "conduction_bottom_at": "Γ", "least_direct_gap_eV": 2.75, "band_gap_with_spin_orbit_eV": 2.75}, "ground_state": {"method": "r²SCAN", "program": "dft", "energy_above_hull_meV_per_atom": 7, "band_gap_eV": 1.8, "magnetic_order": "none"}, "notes_on_the_results": {"notes": ["Spin–orbit coupling doesn't change the gap in r²SCAN on this structure, and so is taken not to change HSE06's."]}, "run_times": {"this_property": ["HSE06 single point with band energies (12 atoms, 64 k-points, bands at 1 k-point): 19 s on 16 vCPUs (Intel Xeon).", "r²SCAN+SOC single point with band energies (12 atoms, 72 k-points, with a search for the band edges over many further k-points): 41 s on 16 vCPUs (Intel Xeon).", "Together these used 16 vCPU-minutes.", "Of these, the runs added for a study of the band edges with spin–orbit coupling (methods run: r²SCAN+SOC) used 11 vCPU-minutes.", "A calculation may also rest on runs that weren't added for it."]}}